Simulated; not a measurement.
{"molecule": "BHCl2", "what": "The cross section and rate for the ionisation of dichloroborane by electrons, with its polarisability, in the gas", "formula": "HBCl2", "about": "Each species is calculated as one molecule in vacuum, in its lowest form found. Molecules are chosen to fill series, and some have never been made.", "series": ["The ions of MHCl2, in the gas", "The ions of BCl2X, in the gas", "The ions of BHX2, in the gas", "The ions of BH₃₋ₙClₙ, in the gas", "The ions of BHClₙ, in the gas"], "method": {"structure": "The lowest form found of the neutral, a singlet, from starts that the learned potential OrbMol-v2 proposed. It was relaxed in ωB97X-D3(BJ), in PySCF.", "cross_section": "The binary-encounter-Bethe (BEB) model of Kim and Rudd (Phys. Rev. A 50, 3954), a formula with no fitted constant, on the binding and kinetic energies of Hartree–Fock orbitals from PySCF 2.15.1. Those are in def2-TZVP. The level with the largest share (95%) of the orbital that ωB97X-D3(BJ)'s ion lacks is moved to ωB97M-V's vertical ionisation energy, as is any that lies above that, and the others keep Hartree–Fock's energies, which are often too deep. The rates depend strongly on those levels, so they're rougher than the peak. It's the total over all the ions that a collision gives, but leaves out excitation followed by autoionisation. Orbitals of like energies are listed together. Atoms beyond Ne have that basis uncontracted, and SBKJC core potentials, after Huo and Kim (Chem. Phys. Lett. 319, 576). Ionisation from those cores is left out.", "on_G₀W₀'s_levels": "The same sum, on ωB97X-D3(BJ)'s orbitals in that basis, with their binding energies from PySCF's G₀W₀ (density-fitted, by analytic continuation), and with no level moved. Each estimates a band of the photoelectron spectrum, without spin–orbit coupling, though beyond about 20 eV a real band often breaks up into satellites. Levels that DFT puts deeper than 40 eV only keep DFT's energies, and are marked so. A level's make-up is Löwdin's, in the free atoms' orbitals.", "dipole_and_polarisability": "ωB97M-V without its VV10 term, in PySCF, with all electrons in x2c-TZVPPall and diffuse functions. The polarisability is the electronic part alone, from the dipole in small static fields."}, "checks_against_measurements": ["On 13 measured peak cross sections of main-group molecules (etchants, CO2 and halides of Si, Ga, Ge and Sn), BEB on Hartree–Fock's levels is off by a mean of 1.54 Å² (20.6%), and it misses the limits that were set beforehand (20% in values, 50% in their differences, and 85% of those with the right sign). Its mean signed error is -9.8%, and its largest is 3.71 Å². Its differences between related molecules are 38% off, and 10 of the 11 that are clearly not zero have the right sign. On those 13, BEB on G₀W₀'s levels is off by 22.7%, and misses the limits too. On 7 more (alcohols, oxides of nitrogen and C2H2), which are too few to judge, the two are off by 12.5% and 20.6%, or 16.1% and 19.5% with a rough value for SiMe4.", "The rates, and the cross sections away from the peak, aren't checked.", "On 240 measured photoelectron bands up to 20 eV, of 50 small closed-shell molecules with no metal (matched in order), G₀W₀ is off by a mean of 0.24 eV (1.6%) and at most 1.0 eV, which passes the limit of 3% that was set beforehand. On 58 measured first bands of closed shells, many with heavy atoms, G₀W₀ is off by a mean of 0.15 eV (1.3%) and at most 0.5 eV, which passes the limit of 3% that was set beforehand. Radicals' aren't checked.", "On 16 measured polarisabilities (of hydrides, halides, three metallocenes and OsO4), ωB97M-V is off by a mean of 0.31 Å³ (3.6%), which passes the limit of 6% that was set beforehand, as do its trends. It had no case like this one, so this counts as unchecked."], "vertical_ionisation_energy_eV": {"ωB97M-V": 11.88, "PBE0-D3(BJ)": 11.63, "r²SCAN-D4": 11.42, "B2GP-PLYP-D3(BJ)": 11.87, "CCSD(T)": 12.03}, "Hartree–Fock_orbitals_[binding_eV,kinetic_eV,electrons]": [[12.6, 24.8, 4, "moved to the ionisation energy"], [12.9, 23.7, 2], [14.3, 21.0, 2], [15.8, 25.4, 2], [16.3, 21.1, 2], [19.3, 25.7, 2], [30.2, 15.7, 2], [31.3, 15.8, 2], [210.0, 296.8, 2]], "BEB_cross_section_Å²": {"12 eV": 0.022, "15 eV": 0.854, "20 eV": 2.8, "30 eV": 5.59, "50 eV": 7.81, "70 eV": 8.21, "100 eV": 7.9, "200 eV": 6.12, "500 eV": 3.51, "1000 eV": 2.11}, "its_peak": {"eV": 71, "Å²": 8.22}, "BEB_rate_coefficient_for_Maxwellian_electrons_m³_per_s": {"kT = 2 eV": {"value": 1.1e-16, "with_the_methods'_highest_and_lowest_ionisation_energies": [1.1e-16, 1.4e-16]}, "kT = 3 eV": {"value": 1.2e-15, "with_the_methods'_highest_and_lowest_ionisation_energies": [1.2e-15, 1.4e-15]}, "kT = 5 eV": {"value": 9.5e-15, "with_the_methods'_highest_and_lowest_ionisation_energies": [9.2e-15, 1e-14]}, "kT = 10 eV": {"value": 5.4e-14, "with_the_methods'_highest_and_lowest_ionisation_energies": [5.4e-14, 5.7e-14]}}, "on_G₀W₀'s_levels": {"G₀W₀_levels_[binding_eV,kinetic_eV,electrons,make-up]": [[12.1, 25.1, 4, "88% Cl 3p"], [12.4, 24.1, 2, "100% Cl 3p"], [13.7, 21.1, 2, "79% Cl 3p"], [15.1, 25.6, 2, "80% Cl 3p"], [15.4, 21.0, 2, "45% Cl 3p, 28% B 2p"], [18.0, 26.5, 2, "44% Cl 3p, 25% B 2s"], [25.8, 15.8, 2, "79% Cl 3s, 20% B 2p"], [26.7, 16.1, 2, "73% Cl 3s"], [189.3, 296.4, 2, "99% B 1s", "DFT's"]], "BEB_cross_section_Å²": {"15 eV": 0.872, "20 eV": 3.02, "30 eV": 6.01, "50 eV": 8.35, "70 eV": 8.74, "100 eV": 8.37, "200 eV": 6.45, "500 eV": 3.69, "1000 eV": 2.21}, "its_peak": {"eV": 70, "Å²": 8.74}, "BEB_rate_coefficient_for_Maxwellian_electrons_m³_per_s": {"kT = 2 eV": 1.1e-16, "kT = 3 eV": 1.3e-15, "kT = 5 eV": 1e-14, "kT = 10 eV": 5.8e-14}, "agreement": "Its first level, at 12.12 eV, is 2% above ωB97M-V's vertical ionisation energy without its spin–orbit shift. Its peak is 6% above that on Hartree–Fock's levels, and its rate at kT = 3 eV is 5% above theirs."}, "in_ωB97M-V": {"dipole_moment_D": 0.48, "mean_polarisability_Å³": 6.42}, "atoms_in_ωB97X-D3(BJ)_Å": "B 0.000 0.000 0.000; H -0.199 -0.097 -1.165; Cl 1.218 1.093 0.582; Cl -0.929 -0.952 1.118", "run_times": ["ωB97X-D3(BJ) relaxations of a neutral species, with its vibrations, and its single points in four functionals and with spin–orbit coupling, and its ions at that structure, its Hartree–Fock orbitals and its dipole in small fields, in PySCF (4 atoms): 95 s on 4 vCPUs (AMD EPYC).", "ωB97X-D3(BJ) single points of a neutral and its cation, with the neutral's Hartree–Fock orbitals and G0W0 levels, in PySCF (4 atoms): 18 s on 4 vCPUs (AMD EPYC)."]}